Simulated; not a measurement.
{"formula": "HoRh2B2C", "space_group": "I4/mmm", "property": "Bader charges", "method": {"name": "r²SCAN, with Bader's analysis of the density", "program": "our DFT code", "known_error": "In our tests on ten compounds of lanthanides with 4f in the core, our DFT code's charge on the lanthanide was 0.03 to 0.08 e higher than VASP's, and no other element's differed by more."}, "notes": ["A Bader charge is not an oxidation state: in a salt it's usually smaller, and in an alloy it also counts how the atoms share the space.", "Our own script averages the atoms' charges, and gives any maximum of the density on a bond between two like atoms of a non-metal or metalloid to those atoms.", "Electrons between the atoms, as in an electride, count as an atom's unless the density has a maximum there.", "The remaining notes are on the crystal's structure and ground state.", "Ho is calculated as trivalent, with its 4f electrons held in the core, so their moment and levels are left out. Its PAW file is pslibrary's, regenerated with an added f projector that was set by agreement with VASP."], "structure": {"cell": {"a": 3.755, "c": 10.338}, "sites": [["Ho", "2a", 0, 0, 0], ["Rh", "4d", 0, 0.5, 0.25], ["B", "4e", 0, 0, 0.3557], ["C", "2b", 0, 0, 0.5]], "relaxed_in": "r²SCAN", "starting_structure": "a calculated one from the Materials Project"}, "values": {"mean_charges_e": {"Ho": 1.85, "Rh": -0.5, "B": 0.78, "C": -2.42}, "mean_basin_volumes_Å3": {"Ho": 14.7, "Rh": 16.2, "B": 5.4, "C": 15.0}}, "ground_state": {"method": "r²SCAN", "program": "our DFT code", "energy_above_hull_meV_per_atom": 3, "magnetic_order_without_4f_moments": "none"}, "run_times": {"this_property": ["Our DFT code, r²SCAN single point with Bader charges (6 atoms, 1,200 k-points): 24 s on 4 vCPUs (AMD EPYC)."]}}